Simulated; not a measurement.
{"formula": "Bi3O2F5", "space_group": "Pnma", "property": "relaxed structure and formation energy", "method": {"name": "r²SCAN", "program": "dft", "known_error": "On layered and molecular crystals in our tests, it missed measured formation enthalpies by 0.09 eV per atom on average, and without dispersion forces made volumes 4% too large. Its competing phases and elements may have used any of our builds. Put on one zero, their energies agreed within 0.13 meV per atom in nine of ten, but about one magnetic run in fifty ended in another state."}, "notes": ["A learned potential took the relaxation's first steps, and DFT finished it. No distortion of lower symmetry was looked for, except any that an order of spins or orbitals brings, so the crystal may be unstable against one.", "The values with spin–orbit coupling rest on a further run, with no atom moved. All the others leave it out. In our tests on four compounds of Pb, formation energies lay 0.12 eV per atom below measured enthalpies on average without the coupling, and 0.03 below with it.", "The hull is built from a list of measured and predicted phases of these elements, in the same method. Most of those were relaxed by a learned potential and then loosely by DFT, which in a few left the potential's cell as it was.", "Without spin–orbit coupling, which lowers free atoms of Tl, Pb, Bi and Po, the cohesive energy is too high.", "A label such as Bi1 counts that element's sites, in the structure's order.", "The formation energy is relative to rhombohedral Bi, O₂ molecules and F₂ molecules.", "The relaxed crystal is itself among the listed phases, one from the Materials Project.", "With spin–orbit coupling a gap in r²SCAN is usually too narrow, so it needn't be nearer the real one than the gap without."], "caution": "Some of these results are doubtful; see the notes after them.", "structure": {"cell": {"a": 5.547, "b": 17.622, "c": 6.014}, "sites": [["Bi", "4c", 0.2422, 0.25, 0.0405], ["Bi", "8d", 0.1965, 0.5989, 0.964], ["O", "8d", 0.0171, 0.1706, 0.2641], ["F", "4c", 0.323, 0.25, 0.5875], ["F", "8d", 0.0752, 0.02, 0.2132], ["F", "8d", 0.1566, 0.1268, 0.8487]], "relaxed_in": "r²SCAN", "before_relaxation": {"source": "a calculated one from the Materials Project", "space_group": "Pnma", "cell": {"a": 5.57, "b": 17.545, "c": 5.93}, "sites": [["Bi", "4c", 0.2406, 0.25, 0.0385], ["Bi", "8d", 0.2001, 0.5981, 0.9651], ["O", "8d", 0.0159, 0.1701, 0.2684], ["F", "4c", 0.3238, 0.25, 0.5907], ["F", "8d", 0.0738, 0.0183, 0.2181], ["F", "8d", 0.1555, 0.1269, 0.8461]]}}, "values": {"formation_energy_eV_per_atom": -2.215, "energy_above_hull_meV_per_atom": 16, "cohesive_energy_eV_per_atom": 3.91, "band_gap_eV": 3.86, "gap_is_direct": false, "least_direct_gap_eV": 3.97, "density_g_per_cm3": 8.52, "volume_Å3_per_atom": 14.7, "magnetic_order": "none", "formation_energy_with_spin_orbit_eV_per_atom": -2.053, "band_gap_with_spin_orbit_eV": 3.45, "least_direct_gap_with_spin_orbit_eV": 3.54, "dimensions_of_bonding": 2, "is_polar": false, "nearest_neighbours_Å": {"Bi–O": 2.21, "Bi–F": 2.31}, "neighbours": {"Bi1": "4 O (2 at 2.31 and 2 at 2.38 Å) and 4 F (1 at 2.45, 2 at 2.50 and 1 at 2.76 Å) [2 more F at 3.31 to 3.32 Å]", "Bi2": "2 O at 2.21 and 2.36 Å and 6 F at 2.31 to 2.77 Å", "O": "4 Bi at 2.21 to 2.38 Å", "F1": "4 Bi (1 at 2.45, 1 at 2.76 and 2 at 2.77 Å)", "F2": "3 Bi (1 at 2.31, 1 at 2.41 and 1 at 2.66 Å)", "F3": "3 Bi (1 at 2.31 and 2 at 2.50 Å)"}, "shortest_distances_of_other_pairs_Å": {"Bi–Bi": 3.61}, "lowest_mixture_of_other_formulas": [{"formula": "Bi7O5F11", "space_group": "C2", "share_of_atoms": 0.767, "formation_energy_eV_per_atom": -2.198, "structure_is_from": "the Materials Project"}, {"formula": "Bi2OF4", "space_group": "C2/c", "share_of_atoms": 0.233, "formation_energy_eV_per_atom": -2.34, "structure_is_from": "the Materials Project"}], "energy_above_that_mixture_meV_per_atom": 16}, "notes_on_the_results": {"notes": ["Through its 4 O and 4 F, Bi1 shares faces with 2 Bi, edges with 6 Bi, and corners with 4 Bi. Through its 2 O and 6 F, Bi2 shares a face with 1 Bi, edges with 5 Bi, and corners with 6 Bi.", "The strongest bonds, judged by their lengths, form layers, and the shortest contact between those is Bi–F at 2.66 Å. The longer bonds between the layers would make it count as three-dimensional if all were about 0.1 Å shorter, so calling it layered says little about how firmly the layers hold.", "Learned potentials relaxed some other structures of this formula and put them higher, and DFT didn't calculate them, so one may still be lower. The nearest is in space group P2/c, and is estimated to lie about 20 meV per atom higher.", "No moments survive from a start with parallel spins.", "The band gap is indirect, from the zone-boundary point k = (0, 0.5, 0.5) to Γ. The least direct gap lies at Γ. Here k is in the reciprocal axes of the conventional cell.", "Its band edges weren't searched for again with spin–orbit coupling, so its gap with that may be too wide.", "Without spin–orbit coupling, a wide gap in r²SCAN of an oxide of Bi is typically within about 10% of the measured edge of absorption."]}, "run_times": {"relaxation_and_ground_state": ["The learned potential PET-MAD, first guess at the structure, which DFT may not use (40 atoms): 19 s on 4 vCPUs (AMD EPYC).", "r²SCAN single point (40 atoms, 18 k-points, spin-polarised): 16 s on 16 vCPUs (AMD EPYC).", "r²SCAN single point (40 atoms, 12 k-points): 18 s on 4 vCPUs (AMD EPYC).", "r²SCAN relaxation, 2 runs (40 atoms): 22 s (72 k-points, 2 steps) and 26 s (18 k-points, 9 steps) on 16 vCPUs (AMD EPYC).", "r²SCAN single point with band energies, 2 runs (40 atoms, 18 k-points): 18 s (bands at 26 k-points) and 22 s (bands at 49 k-points) on 16 vCPUs (AMD EPYC).", "r²SCAN+SOC single point with band energies, 2 runs (40 atoms, 12 k-points, bands at 14 k-points): 27 to 47 s each on 16 vCPUs (AMD EPYC).", "Together these used 50 vCPU-minutes."]}}